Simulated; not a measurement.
{"formula": "RbGdBeS3", "space_group": "Cmcm", "property": "magnetic ground state among collinear orders", "method": {"name": "r²SCAN+rVV10", "program": "dft", "known_error": "On compounds whose moments are Gd's in our tests, it told rightly whether a magnet has a net moment or is an antiferromagnet in 74 of 88, and gave a net moment to 14 of the 68 antiferromagnets. Its competing phases and elements may have used any of our builds. Put on one zero, their energies agreed within 0.13 meV per atom in nine of ten, but about one magnetic run in fifty ended in another state."}, "notes": ["The moments are spins alone, and a site's is that within a sphere whose radius is about 0.4 of its atom's shortest bond.", "The gap in r²SCAN+rVV10 is typically 20 to 30% too narrow, by our tests."], "caution": "Some of these results are doubtful; see the notes after them.", "structure": {"cell": {"a": 3.909, "b": 14.403, "c": 10.495}, "sites": [["Rb", "4c", 0, 0.2626, 0.25], ["Gd", "4a", 0, 0, 0], ["Be", "4c", 0, 0.5436, 0.25], ["S", "4c", 0, 0.9512, 0.25], ["S", "8f", 0, 0.3809, 0.5812]], "relaxed_in": "r²SCAN+rVV10", "starting_structure": "a calculated one from the Open Quantum Materials Database"}, "values": {"magnetic_order": "antiferromagnetic", "kind_of_order_is_decided_in_this_method": true, "net_moment_μB_per_formula_unit": 0.0, "site_moments_μB": {"Gd": [6.95, -6.95]}, "list_of_orders": [{"order": "the ground state's order (spins opposed in all of the Gd–Gd pairs at 3.91 Å, all at 5.25 Å and half at 7.46 Å)", "energy_meV_per_magnetic_atom": -2.6}, {"order": "spins opposed in all of the Gd–Gd pairs at 3.91 Å, half at 5.25 Å and half at 7.46 Å", "energy_meV_per_magnetic_atom": -1.9}, {"order": "spins opposed in none of the Gd–Gd pairs at 3.91 Å, all at 5.25 Å and all at 7.46 Å", "energy_meV_per_magnetic_atom": -1.3}, {"order": "spins opposed in none of the Gd–Gd pairs at 3.91 Å, all at 5.25 Å and none at 7.46 Å", "energy_meV_per_magnetic_atom": -1.3}, {"order": "parallel spins", "energy_meV_per_magnetic_atom": 0}]}, "ground_state": {"method": "r²SCAN+rVV10", "program": "dft", "energy_above_hull_meV_per_atom": 58}, "notes_on_the_results": {"notes": ["By their coarse meshes of k-points, the list's energies can be several meV off.", "Spins are opposed in all of the Gd–Gd pairs at 3.91 Å and in all at 5.25 Å. The spins form alternating (112) layers, 3.1 Å apart. The pairs that S bridges at over 140° are Gd–S–Gd at 5.25 Å (150°), all opposed.", "This is the lowest state found from nine collinear starts. The list's distances and energies, per Gd, are from rougher runs with fewer k-points, on the structure relaxed from parallel spins. With the full k-points, and relaxed only where that promised a gain, this state lies 2.5 meV per Gd below parallel spins. Relaxing this order promised next to no gain, so its structure is the one to which the parallel start relaxed. The list leaves out further states, from −1.2 up."]}}